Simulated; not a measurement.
{"formula": "Ca3HfPd4", "space_group": "P4/mmm", "property": "relaxed structure and formation energy", "method": {"name": "r²SCAN", "program": "dft", "known_error": "On alloys and other crystals with few anions or none in our tests, it missed measured formation enthalpies by 0.05 eV per atom and volumes by 1.5% on average. Its competing phases and elements may have used any of our builds. Put on one zero, their energies agreed within 0.13 meV per atom in nine of ten, but about one magnetic run in fifty ended in another state."}, "notes": ["A learned potential took the relaxation's first steps, and DFT finished it. No distortion of lower symmetry was looked for, except any that an order of spins or orbitals brings, so the crystal may be unstable against one.", "The values with spin–orbit coupling rest on a further run, with no atom moved. All the others leave it out.", "The hull is built from a list of measured and predicted phases of these elements, in the same method. Most of those were relaxed by a learned potential and then loosely by DFT, which in a few left the potential's cell as it was.", "In our tests the cohesive energies of 22 transition metals missed by 0.4 eV per atom on average, and a compound carries its elements' errors in proportion.", "The states at the Fermi level are averaged over about 0.1 eV.", "A label such as Ca1 counts that element's sites, in the structure's order.", "The formation energy is relative to fcc Ca, hcp Hf and fcc Pd (ferromagnetic in r²SCAN, unlike the real metal; the moments lower that metal by about 10 meV per Pd atom).", "Our list of phases has no other structure of this formula, so none was compared."], "structure": {"cell": {"a": 3.404, "c": 14.339}, "sites": [["Ca", "1a", 0, 0, 0], ["Ca", "2g", 0, 0, 0.2522], ["Hf", "1b", 0, 0, 0.5], ["Pd", "2h", 0.5, 0.5, 0.1266], ["Pd", "2h", 0.5, 0.5, 0.3998]], "relaxed_in": "r²SCAN", "before_relaxation": {"source": "a calculated one from the Alexandria database", "space_group": "P4/mmm", "cell": {"a": 3.443, "c": 14.303}, "sites": [["Ca", "1a", 0, 0, 0], ["Ca", "2g", 0, 0, 0.2525], ["Hf", "1b", 0, 0, 0.5], ["Pd", "2h", 0.5, 0.5, 0.1272], ["Pd", "2h", 0.5, 0.5, 0.3993]]}}, "values": {"formation_energy_eV_per_atom": -0.679, "energy_above_hull_meV_per_atom": 20, "cohesive_energy_eV_per_atom": 4.31, "band_gap_eV": 0.0, "states_at_fermi_level_per_eV_per_atom": 0.44, "unenhanced_sommerfeld_coefficient_mJ_per_K2_per_mol_of_atoms": 1.04, "density_g_per_cm3": 7.24, "volume_Å3_per_atom": 20.77, "magnetic_order": "none", "formation_energy_with_spin_orbit_eV_per_atom": -0.676, "band_gap_with_spin_orbit_eV": 0.0, "states_at_fermi_level_with_spin_orbit_per_eV_per_atom": 0.45, "dimensions_of_bonding": 3, "is_polar": false, "nearest_neighbours_Å": {"Hf–Pd": 2.8, "Ca–Pd": 3.01}, "neighbours": {"Ca1": "8 Pd at 3.02 Å and 4 Ca at 3.40 Å", "Ca2": "8 Pd (4 at 3.01 and 4 at 3.21 Å) and 4 Ca at 3.40 Å", "Hf": "8 Pd at 2.80 Å and 4 Hf at 3.40 Å", "Pd1": "8 Ca (4 at 3.01 and 4 at 3.02 Å) and 4 Pd at 3.40 Å", "Pd2": "4 Hf at 2.80 Å, 5 Pd (1 at 2.87 and 4 at 3.40 Å) and 4 Ca at 3.21 Å"}, "shortest_distances_of_other_pairs_Å": {"Ca–Hf": 3.55}, "lowest_mixture_of_other_formulas": [{"formula": "Ca3Pd2", "space_group": "R-3", "share_of_atoms": 0.5, "formation_energy_eV_per_atom": -0.621, "structure_is_from": "the Materials Project"}, {"formula": "CaHfPd2", "space_group": "P4/mmm", "share_of_atoms": 0.3, "formation_energy_eV_per_atom": -0.707, "structure_is_from": "OQMD"}, {"formula": "HfPd3", "space_group": "P6_3/mmc", "share_of_atoms": 0.2, "formation_energy_eV_per_atom": -0.881, "structure_is_from": "the Materials Project"}], "energy_above_that_mixture_meV_per_atom": 20}, "notes_on_the_results": {"notes": ["No lower state came from starting with parallel spins."]}, "run_times": {"relaxation_and_ground_state": ["The learned potential PET-MAD, first guess at the structure, which DFT may not use (8 atoms): 62 s on 4 vCPUs (AMD EPYC).", "r²SCAN single point, 5 runs (8 atoms): from 10 s (200 k-points, light settings) to 21 s (512 k-points) on 4 vCPUs (AMD EPYC), summing to 75 s.", "r²SCAN relaxation (8 atoms, 256 k-points, 5 steps): 27 s on 4 vCPUs (AMD EPYC).", "r²SCAN relaxation (8 atoms, 512 k-points, 3 steps): 12 s on 16 vCPUs (AMD EPYC).", "r²SCAN single point with band energies (8 atoms, 256 k-points, bands at 141 k-points): 15 s on 4 vCPUs (AMD EPYC).", "r²SCAN single point with density of states (8 atoms, 100 k-points, 800-point k-mesh for the density of states): 24 s on 4 vCPUs (AMD EPYC).", "r²SCAN+SOC single point with density of states (8 atoms, 100 k-points, 800-point k-mesh for the density of states): 21 s on 16 vCPUs (AMD EPYC).", "Together these used 22 vCPU-minutes."]}}